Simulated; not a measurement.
{"formula": "Rh3IrZn2", "space_group": "P4/mmm", "property": "electric field gradients and quadrupole couplings", "method": {"name": "r²SCAN", "program": "dft", "known_error": "These runs use's own PAW data, which differ from the ground state's."}, "notes": ["The gradients are for atoms at rest. Vzz is the tensor's principal value of largest size. A coupling is the size of eQVzz/h, for the isotope's tabulated quadrupole moment Q (Stone, IAEA, INDC(NDS)-0833, 2021). A site's number counts its element's sites in the structure's order.", "Spin–orbit coupling is left out, which can move the gradients at and beside Ir. In our tests it moved some heavy elements' by next to nothing, and Bi's in Bi₂Se₃ by over half."], "caution": "Some of these results are doubtful; see the notes after them.", "values": {"sites": {"Rh1": {"Vzz_1e21_V_per_m2": 2.18, "asymmetry": 0.0}, "Rh2": {"Vzz_1e21_V_per_m2": 1.24, "asymmetry": 0.0}, "Ir": {"Vzz_1e21_V_per_m2": -8.63, "asymmetry": 0.0, "Vzz_axis": "along c", "isotope": "191Ir", "quadrupole_coupling_size_MHz": 170, "highest_NQR_line_MHz": 85.1}, "Zn": {"Vzz_1e21_V_per_m2": -1.53, "asymmetry": 0.0, "isotope": "67Zn", "quadrupole_coupling_size_MHz": 4.51, "highest_NQR_line_MHz": 1.35}}}, "structure": {"cell": {"a": 2.772, "c": 10.594}, "sites": [["Rh", "1a", 0, 0, 0], ["Rh", "2g", 0, 0, 0.3276], ["Ir", "1d", 0.5, 0.5, 0.5], ["Zn", "2h", 0.5, 0.5, 0.1602]], "relaxed_in": "r²SCAN", "starting_structure": "a calculated one from the Alexandria database"}, "ground_state": {"method": "r²SCAN", "program": "dft", "energy_above_hull_meV_per_atom": 62, "magnetic_order": "none"}, "notes_on_the_results": {"notes": ["By Löwdin's projections in the DFT code, Ir's d orbitals hold 7.82 electrons, and dxy + dx²−y² − (dxz + dyz)/2 − dz² is −0.09, with z along the axis of Vzz. These counts move charge from anions to cations, so they compare only between sites with like neighbours, and to about 0.03 electron. A positive imbalance makes Vzz more positive, but uneven p orbitals, which aren't counted, often outweigh it.", "The gradient at Ir is less sure than the known error says.", "At Rh1, Rh2 and Zn, a coarser mesh of k-points may change the gradient by up to a quarter, or by 0.04 × 10²¹ V/m² where it is small."]}, "run_times": {"this_property": ["r²SCAN single point with electric field gradients (6 atoms, 4,840 k-points): 1.8 min on 4 vCPUs (Intel Xeon).", "r²SCAN single point with electric field gradients on a coarser k-mesh as a check (6 atoms, 2,312 k-points): 39 s on 4 vCPUs (Intel Xeon).", "r²SCAN single point (6 atoms, 1,014 k-points): 14 s on 4 vCPUs (AMD EPYC).", "Together these used 11 vCPU-minutes."]}}